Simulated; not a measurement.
{"material": "amorphous Hf₉₀Zr₁₀ oxide", "nominal_atomic_percent": {"Hf": 30.0, "O": 66.67, "Zr": 3.33}, "how_its_cells_were_made": "The learned potential PET-MAD-S 1.6 cooled 6 melts of about 100 atoms (starting temperature 4200 to 4500 K) at 92 to 290 K/ps, with its pressure corrected to DFT's, to 45% of their starting temperature, and then to 300 K in a few ps. VASP, in r²SCAN+rVV10 without spin, then relaxed each glass's atoms and volume at 0 K. Springs kept the hot anions from pairing. So fast a quench leaves more disorder than a real glass has, and the composition may really crystallise or unmix.", "cell": "Number 2 of 6. One cell's values scatter about the glass's.", "atoms_in_the_cell": {"Hf": 30, "O": 68, "Zr": 4}, "structure": {"method": "A learned potential's quench, last relaxed in r²SCAN+rVV10 by our DFT code.", "cubic_cell_side_angstrom": 10.827, "positions_angstrom": {"Hf": [[5.34, 0.39, 9.64], [2.48, 3.66, 0.33], [10.56, 4.46, 7.87], [10.73, 1.28, 0.45], [3.58, 8.1, 4.25], [4.01, 3.41, 3.06], [2.94, 6.65, 1.41], [8.65, 5.18, 3.75], [6.44, 8.02, 2.53], [6.97, 2.9, 1.7], [1.81, 1.87, 5.15], [9.64, 7.67, 8.15], [4.19, 0.47, 2.09], [2.25, 6.23, 9.14], [6.52, 3.34, 5.52], [10.39, 4.92, 0.79], [1.73, 9.32, 6.71], [9.69, 2.29, 5.7], [6.18, 8.92, 6.31], [6.82, 0.54, 4.03], [7.09, 6.02, 7.34], [9.94, 8.53, 0.76], [7.64, 5.6, 10.64], [4.29, 0.67, 6.86], [8.42, 2.45, 9.38], [1.63, 1.95, 8.51], [7.58, 10.75, 0.78], [2.4, 9.57, 10.08], [5.65, 7.68, 9.74], [3.23, 4.62, 6.16]], "O": [[0.51, 2.66, 6.9], [3.31, 2.52, 9.66], [1.21, 5.14, 6.42], [3.17, 1.27, 3.92], [0.33, 6.35, 8.57], [5.93, 10.06, 2.55], [2.12, 8.25, 8.38], [5.34, 1.94, 8.3], [10.51, 8.84, 6.64], [1.33, 0.44, 9.95], [8.29, 4.67, 1.59], [0.08, 1.03, 4.74], [3.88, 9.47, 6.0], [3.6, 5.3, 7.98], [1.93, 0.46, 6.83], [6.17, 9.46, 10.34], [1.62, 8.94, 4.81], [2.12, 3.76, 4.44], [10.3, 8.72, 9.64], [5.58, 7.52, 7.62], [5.58, 8.1, 4.55], [4.48, 7.29, 2.47], [7.92, 1.04, 2.49], [7.81, 7.25, 9.17], [1.85, 7.21, 3.0], [4.74, 4.03, 4.86], [5.48, 1.33, 5.46], [9.97, 3.98, 4.83], [3.03, 6.34, 5.1], [5.41, 4.12, 1.85], [10.57, 5.27, 2.73], [8.82, 2.17, 0.55], [7.87, 1.7, 5.35], [7.5, 0.69, 9.6], [0.98, 0.53, 1.97], [7.96, 7.87, 6.57], [3.57, 10.6, 8.65], [5.89, 10.39, 7.58], [9.37, 6.66, 0.45], [9.32, 4.45, 9.83], [5.85, 1.22, 0.65], [7.64, 9.73, 4.88], [5.91, 4.24, 7.25], [6.09, 5.65, 9.25], [7.96, 7.13, 3.53], [3.71, 5.09, 10.45], [10.17, 8.88, 3.01], [3.13, 2.57, 6.79], [1.29, 8.76, 0.89], [3.57, 7.65, 10.36], [5.5, 1.86, 3.02], [7.97, 8.87, 1.42], [7.41, 3.57, 3.64], [8.8, 3.1, 7.44], [3.82, 10.46, 0.3], [2.8, 4.8, 2.13], [1.39, 4.01, 9.1], [9.05, 5.74, 7.5], [0.59, 3.17, 0.86], [10.12, 6.59, 4.9], [9.56, 10.51, 0.48], [3.28, 2.24, 1.5], [10.45, 2.0, 9.27], [1.33, 5.84, 0.22], [7.41, 5.22, 5.48], [6.81, 3.56, 10.29], [6.35, 6.92, 0.7], [3.27, 9.64, 2.88]], "Zr": [[4.97, 3.87, 9.08], [1.0, 5.65, 4.34], [1.23, 9.65, 2.84], [9.27, 8.37, 4.8]]}}, "density": {"method": "The volume that VASP's r²SCAN+rVV10 gave after the learned potential's quench.", "known_error": "It was 4% from the measured density (root mean square) in 45 oxide glasses and dense films.", "g_per_cm3": 8.91}, "thermal_conductivity": {"method": "Calculated by the harmonic theory of Allen and Feldman, in r²SCAN+rVV10 without spin, by our plane-wave PAW DFT code. That relaxed the cell's atoms again at its volume, to 0.003 eV/Å, and found its force constants by perturbation theory, at 500 eV and Γ. They were interpolated to 4×4×4 wavevectors, with the long-ranged forces of the Born charges. A mode's diffusivity sums its couplings to the others by the heat flux, and we gave that sum's delta function a Gaussian's standard deviation of 1.1 meV, which is four spacings of the lower half of the modes. The modes have Bose–Einstein statistics, and the structure is frozen at every temperature. Anharmonicity, the long free paths of sound waves, any electrons' heat and a film's interfaces are left out.", "known_error": "It usually reads low, and it failed its check on films. For about 55 bulk oxide glasses at room temperature, it gave a median 0.8 of the measured value, and 0.65 to 1.1 for eight in ten. About a quarter of those were measured as diffusivities, which we multiplied by our own heat capacities. For 19 oxide and nitride films the median was 0.8 too, but that range was 0.5 to 1.6, and it predicted the changes between one laboratory's films no better than assuming none. In–Zn and In–Ga–Zn oxides read 0.45 to 0.75, and no oxide of Hf or Zr could be checked. Other temperatures are nearly unchecked, and the cold values can be much lower still, as Si₃N₄'s was at 100 K.", "at_300_k_w_per_m_k": 0.884, "along_x_y_and_z_at_300_k_w_per_m_k": [0.872, 0.865, 0.914], "by_temperature_w_per_m_k": {"100 K": 0.422, "150 K": 0.591, "200 K": 0.72, "250 K": 0.815, "300 K": 0.884, "400 K": 0.971, "500 K": 1.02, "600 K": 1.05}}, "dielectric_response": {"method": "Perturbation theory in r²SCAN+rVV10 by our DFT code, on a shifted 2×2×2 mesh, with the ions' part from the harmonic modes at Γ. One soft mode can dominate that part in a cell.", "known_error": "These weren't themselves checked against measurements. In 356 oxide cells both constants were a median 2% above those of a method in VASP, whose static constant erred by about 25% against measured oxides. That one was 1.6 to 1.8 times too high for five of nine films with much La or Zr, and only 0.4 to 0.6 of the four highest measured constants, those of Nb₂O₅, SrTa₂O₆, LaLuO₃ and a bismuth borate.", "electronic_dielectric_constant": 4.44, "static_dielectric_constant": 24.5, "mean_born_charges_e": {"Hf": 5.01, "O": -2.53, "Zr": 5.37}}, "notes_on_the_results": {"remarks": ["1 of the 6 melts showed Bragg peaks at first, and ended amorphous only when cooled again, faster."]}, "run_times": ["r²SCAN+rVV10 relaxation, perturbation theory with a field and Allen–Feldman sums in our DFT code (102 atoms): 970 s on 16 vCPUs (AMD EPYC)."]}